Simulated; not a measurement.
{"formula": "Zr2Ti4Zn3C3", "space_group": "C2/c", "property": "orbital make-up of the electronic states", "method": {"name": "r²SCAN, with Löwdin's projections of the states", "program": "our DFT code", "known_error": "In our tests on 61 crystals, our DFT code and VASP agreed within 0.05 eV on a centre and 1 point on a share nine times in ten, but another choice of orbitals often changes a share by 10 to 60% of itself, and typically moves a centre by 0.1 eV, or by 0.3 for an early metal's d and 0.7 for a metal's p."}, "notes": ["Our DFT code projects the states on free atoms' orbitals, made orthogonal by Löwdin's method, and our own script averages over energy, so counts and shares are approximate.", "A shell's centre is the mean energy of the middle 80% of its filled states, over all its element's atoms, and its marks are the means around their 10% and 90% points. Its count includes its share of the bonds, so a formally empty shell has one too.", "In our tests against measurement (in arXiv:1505.05245 and arXiv:2007.11150), r²SCAN put the d states of Zn and Cd 1.6 to 3.2 eV too high.", "Energies are from the Fermi level, and states are counted down to −17 eV. A shell may have gaps between its marks, so its centre is a mean and needn't be a level. Weight in a distant band can pull a mark far out, and the centre too.", "Densities of states are of both spins, and are converged to about 5%, except beside narrow peaks and in dips. Those at the Fermi level are averaged over about 0.1 eV, so beside a steep edge they take in its tail.", "The rest of the states lies in shells that aren't named, such as most elements' outer s, or in no orbital, as between the atoms. Most metals' empty p shells aren't projected on, so their neighbours' counts and shares take in part of that weight."], "structure": {"cell": {"a": 9.338, "b": 5.392, "c": 13.959, "beta": 103.3}, "sites": [["Zr", "8f", 0.0448, 0.0818, 0.8936], ["Ti", "8f", 0.1105, 0.4116, 0.08], ["Ti", "8f", 0.2252, 0.4189, 0.42], ["Zn", "4e", 0, 0.4317, 0.25], ["Zn", "8f", 0.2412, 0.1568, 0.2498], ["C", "4c", 0.25, 0.25, 0], ["C", "8f", 0.0843, 0.2528, 0.4999]], "relaxed_in": "r²SCAN", "starting_structure": "a calculated one from the Open Quantum Materials Database"}, "values": {"filled_shells": {"Zr 4d": {"electrons_per_atom": 3.1, "centre_eV": -2.31, "lower_mark_eV": null, "upper_mark_eV": -0.4}, "Ti 3d": {"electrons_per_atom": 2.9, "centre_eV": -2.12, "lower_mark_eV": null, "upper_mark_eV": -0.4}, "Zn 3d": {"electrons_per_atom": 9.9, "centre_eV": -6.99, "lower_mark_eV": -7.4, "upper_mark_eV": -6.7}, "C 2p": {"electrons_per_atom": 3.3, "centre_eV": -3.35, "lower_mark_eV": -4.7, "upper_mark_eV": -2.2}}, "states_at_the_fermi_level_per_eV_per_atom": 0.5, "mean_states_per_eV_per_atom_in_ranges_from_the_fermi_level": {"−1.5 to 0 eV": 0.65, "−0.3 to 0 eV": 0.48, "0 to 0.3 eV": 0.41, "0 to 1.5 eV": 0.46}, "shares_at_the_fermi_level_percent": {"Ti 3d": 50, "Zr 4d": 20, "C 2p": 5, "Zn 3d": 1, "the rest": 23}, "states_at_the_fermi_level_per_eV_per_atom_of_its_element": {"Zr 4d": 0.61, "Ti 3d": 0.76, "Zn 3d": 0.016, "C 2p": 0.11}}, "ground_state": {"method": "r²SCAN", "program": "our DFT code", "energy_above_hull_meV_per_atom": 2, "magnetic_order": "none"}, "notes_on_the_results": {"notes": ["Part of Zr 4d lies far down, among the s bands, which pull its lower mark down to −7.0 eV, so that isn't given as a value.", "Part of Ti 3d lies far down, among the s bands, which pull its lower mark down to −6.2 eV, so that isn't given as a value.", "Within 1.5 eV of the Fermi level the density of states, per eV and atom and averaged over about 0.1 eV, is highest (0.95) at −0.90 eV. It stays above half of that from −1.38 to −0.18 eV. Within 1.5 eV of the Fermi level it is lowest (0.20) at the lower end of that range."]}, "run_times": {"this_property": ["Our DFT code, r²SCAN single point with density of states (24 atoms, 8×8×8 k-mesh, 15×15×15 k-mesh for the density of states): 3.9 min on 16 vCPUs (AMD EPYC)."]}}